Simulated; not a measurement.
{"formula": "CdS", "space_group": "F-43m", "property": "a dopant's or impurity's charge states, levels and formation energy", "of": {"defect": "interstitial Cu"}, "series": ["Guests between the atoms in CdS (F-43m)", "Cu between the atoms in different crystals"], "results": {"r²SCAN": {"method": {"name": "r²SCAN supercell at one k-point, searched from several starting structures in PBEsol, corrected for its size, and set against HSE06's band edges, with the energies of the states that are stable or nearly so from a larger supercell of 128 atoms", "program": "VASP 6.6.1 for the supercells and the alignment of the band edges, and our DFT code for the host's permittivities, gap in HSE06 and competing phases, with our own scripts for the search, the relaxations and the size correction", "known_error": "As it's run here, against 10 measured levels of interstitials (all in Si or Ge), this method was 0.08 eV off on average, or 7% of the gap (18% at worst), where guessing mid-gap is 27% off. Any that it didn't find in the gap (2) count as at its edge. That passed our mark. The tests of the method as it's run here weren't blind: the calculation, and our rules for which values count, were refined after results on those cases had been seen, though nothing was fitted to them. Formation energies were checked only for 8 interstitial 3d metals in Si, and were 0.43 eV (16%) from measured ones on average, and mostly too low.", "formation_energies": "They are VASP's, all lowered by 0.02 eV, which is our DFT code's difference from it on single points at a charge of +1, each with its own elements. That is because VASP's PAW files here are lighter."}, "values": {"host_band_gap_in_HSE06_eV": 2.11, "stable_charges": [1, 0], "transition_levels": [{"charges": "+1/0", "rests_on": "a hydrogen-like model with r²SCAN's band mass", "above_valence_band_eV": 2.08, "below_conduction_band_eV": 0.03, "kind": "shallow donor"}], "formation_energy_with_fermi_level_at_valence_band_top_eV": {"+2": -0.13, "+1": -0.52, "0": 1.56}, "formation_energy_with_fermi_level_in_mid_gap_eV": 0.54, "growth_for_these_energies": {"favours_the_defect": "most", "chemical_potentials_from_elements_at_0_K_eV": {"Cu": 0.0}, "in_equilibrium_with": ["elemental Cu"]}}, "bader_charges": {"method": "Bader's partition of r²SCAN's density in our DFT code, on VASP's structures and spins, in units of e. They are usually much smaller than formal charges.", "by_the_cell's_charge": {"+1": {"guest": 0.45, "nearest_neighbours": [{"element": "Cd", "count": 3, "mean_charge": 0.93, "in_the_perfect_crystal": 0.94}, {"element": "S", "count": 3, "mean_charge": -0.95, "in_the_perfect_crystal": -0.94}]}}}, "second_code": {"method": "Our DFT code repeated the stable states in r²SCAN as single points on VASP's structures and spins, with its own PAW files and its own energies of the elements. It then searched each for a lower electronic state, with the spin free and the atoms held. The structures, the band edges, any change in a larger supercell and any hydrogen-like estimate are taken from the first calculation, so those aren't checked.", "formation_energy_from_the_elements_in_mid_gap": {"VASP_eV": 0.55, "dft_eV": 0.54, "difference_as_percent": -3.1}, "search_by_charge": {"+1": "It found no state more than 0.05 eV lower."}}}, "HSE06": {"method": {"name": "HSE06 supercell at one k-point, with the atoms relaxed from where r²SCAN left them after a search in PBEsol, and also from where the other hybrid did, and corrected for its size, with r²SCAN's changes of energy in a larger supercell of 128 atoms", "program": "Our DFT code, after the semilocal runs in VASP 6.6.1, with our own scripts for the search, the relaxations and the size correction", "known_error": "As it's run here, against 9 measured levels of interstitials (all in Si or Ge), this method was 0.13 eV off on average, or 12% of the gap (28% at worst), where guessing mid-gap is 26% off. Any that it didn't find in the gap (2) count as at its edge. That missed our pass mark, since it lacked over a fifth of the levels. It gave no value for 1 more. The tests of the method as it's run here weren't blind: the calculation, and our rules for which values count, were refined after results on those cases had been seen, though nothing was fitted to them."}, "values": {"host_band_gap_eV": 2.11, "stable_charges": [1, 0], "transition_levels": [{"charges": "+1/0", "rests_on": "a hydrogen-like model with r²SCAN's band mass", "above_valence_band_eV": 2.08, "below_conduction_band_eV": 0.03, "kind": "shallow donor"}]}}, "DD-RSH-CAM": {"method": {"name": "DD-RSH-CAM supercell at one k-point, with the atoms relaxed from where r²SCAN left them after a search in PBEsol, and also from where the other hybrid did, and corrected for its size, with r²SCAN's changes of energy in a larger supercell of 128 atoms", "program": "Our DFT code, after the semilocal runs in VASP 6.6.1, with our own scripts for the search, the relaxations and the size correction", "known_error": "As it's run here, against 9 measured levels of interstitials (all in Si or Ge), this method was 0.23 eV off on average, or 20% of the gap (54% at worst), and mostly too high, where guessing mid-gap is 26% off. Any that it didn't find in the gap (2) count as at its edge. That missed our pass mark, since it lacked over a fifth of the levels. It gave no value for 1 more. The tests of the method as it's run here weren't blind: the calculation, and our rules for which values count, were refined after results on those cases had been seen, though nothing was fitted to them."}, "values": {"host_band_gap_eV": 2.68, "stable_charges": [2, 1, 0], "transition_levels": [{"charges": "+2/+1", "above_valence_band_eV": 0.52, "below_conduction_band_eV": 2.16}, {"charges": "+1/0", "rests_on": "a hydrogen-like model with r²SCAN's band mass", "above_valence_band_eV": 2.65, "below_conduction_band_eV": 0.03, "kind": "shallow donor"}], "capture_of_a_carrier": {"charge_before": 2, "captures": "electron", "zero_phonon_line_eV": 2.16, "relaxation_energy_eV": 0.53, "mean_phonon_energy_meV": 26, "huang_rhys_factor": 20.4, "classical_barrier_to_nonradiative_capture_eV": 1.26, "emission_peak_if_radiative_eV": 1.63, "emission_width_at_300_K_eV": 0.4}}}}, "agreement": "The functionals r²SCAN, HSE06 and DD-RSH-CAM agree that this defect can turn positive (a donor level), but not on its charges: in r²SCAN and HSE06 it is stable at a charge of +1 and 0; in DD-RSH-CAM at +2, +1 and 0. A level counts here however deep it is, and needn't dope the crystal. The one level that can be compared is (+1/0): r²SCAN, HSE06 and DD-RSH-CAM make it shallow by the same hydrogen-like model, and differ by under 1% of the gap. These results aren't independent: the hybrids start from r²SCAN's structures and spins, or from each other's, and try no other charge, and r²SCAN takes HSE06's band edges. At a charge of +2 the two hybrids ended in different structures. Each tried the other's only where its notes say so, and no value of r²SCAN's comes from either.", "formation_energy_from_the_elements_in_mid_gap": {"about": "The guest comes from its element at 0 K, and any atom that it replaces returns to its own, so no compound limits their chemical potentials. The Fermi level is in the middle of HSE06's gap, and each method has its own lowest charge there. The elements have r²SCAN's structures and magnetic orders in each method, but for weak moments and moves worth under 0.05 eV, and any change that r²SCAN found in a larger supercell is added in each. Unless it's noted otherwise, the r²SCAN and rev-vdW-DF2 values are VASP's, shifted by our DFT code's difference from it on single points in r²SCAN. The HSE06 value comes from the same code and supercells as its levels, with no dispersion forces. The rev-vdW-DF2 value comes from single points in VASP on r²SCAN's structures and spins, at each charge within 0.5 eV of the lowest in r²SCAN. HSE06's and rev-vdW-DF2's formation energies haven't been checked against measurements.", "r²SCAN": {"program": "VASP, shifted towards our DFT code", "charge": 1, "energy_eV": 0.54}, "HSE06": {"program": "our DFT code", "charge": 1, "energy_eV": 0.31, "by_charge_with_fermi_level_at_valence_band_top_eV": {"+1": -0.75}}, "rev-vdW-DF2": {"program": "VASP, shifted towards our DFT code", "charge": 1, "energy_eV": 0.59}, "agreement": {"on_the_sign": "they agree", "spread_eV": 0.28, "spread_as_percent_of_the_mean_size": 58}}, "explaining_quantities": {"about": "These are for the first supercell, and the charges that came out stable, except those whose energy is only an estimate. Each functional relaxes from the last one's structure, and stops once it's predicted to gain under 8 meV more (16 in r²SCAN, after its first step), so distances may be a few hundredths of an Å off its own minimum, or still the last one's. One k-point can split bonds that should be equal, by as much as 6% for a soft centre in a narrow gap, and so a splitting of that size doesn't show a real distortion. A guest's move off its site may be false too. Orbitals are Kohn–Sham ones at the supercell's one k-point, which misses the band edges, and count from that functional's own valence-band top with no correction for the cell's charge, so they aren't transition levels. The nearest atoms needn't all be bonded.", "host_band_edges_on_r²SCAN's_structure_with_the_mean_potentials_aligned": {"r²SCAN": {"valence_band_top_eV": 0.0, "conduction_band_bottom_eV": 1.53}, "HSE06": {"valence_band_top_eV": -0.39, "conduction_band_bottom_eV": 1.72}}, "host_static_permittivity_in_r²SCAN_principal_values": [9.1, 9.1, 9.1], "r²SCAN": {"moments_and_shares": "within VASP's atomic spheres", "by_charge": {"+1": {"no_atom_moved_in_this_functional": true, "nearest_atoms_Å": {"S": [2.32, 2.32, 2.32], "Cd": [2.78, 2.78, 2.79]}, "largest_move_of_a_host_atom_Å": 0.2, "the_cell's_moment_μB": 0, "highest_filled_orbital": {"eV": 0.04, "percent_on_the_guest": 41}, "lowest_empty_orbital": {"eV": 2.34, "percent_on_the_guest": 2}}}}, "HSE06": {"moments_and_shares": "Hirshfeld's and Voronoi's, in our DFT code", "by_charge": {"+1": {"nearest_atoms_Å": {"S": [2.33, 2.33, 2.34], "Cd": [2.79, 2.79, 2.79]}, "largest_move_of_a_host_atom_Å": 0.2, "the_cell's_moment_μB": 0, "highest_filled_orbital": {"eV": -0.09, "percent_on_the_guest": 6}, "lowest_empty_orbital": {"eV": 2.95, "percent_on_the_guest": 2}}}}, "DD-RSH-CAM": {"moments_and_shares": "Hirshfeld's and Voronoi's, in our DFT code", "by_charge": {"+2": {"nearest_atoms_Å": {"S": [2.32, 2.38, 2.44, 2.45]}, "largest_move_of_a_host_atom_Å": 0.22, "the_cell's_moment_μB": 1, "moment_on_the_guest_μB": 0.88, "highest_filled_orbital": {"eV": -0.18, "percent_on_the_guest": 0}, "lowest_empty_orbital": {"eV": 3.38, "percent_on_the_guest": 73}}, "+1": {"nearest_atoms_Å": {"S": [2.48, 2.48, 2.48, 2.49], "Cd": [3.04, 3.05, 3.05, 3.06, 3.06, 3.07]}, "largest_move_of_a_host_atom_Å": 0.12, "the_cell's_moment_μB": 0, "highest_filled_orbital": {"eV": -0.12, "percent_on_the_guest": 2}, "lowest_empty_orbital": {"eV": 3.54, "percent_on_the_guest": 2}}}}}, "structure": {"host": {"relaxed_in": "r²SCAN", "relaxed_by": "our DFT code", "cell": {"a": 5.878}, "sites": [["Cd", "4a", 0, 0, 0], ["S", "4c", 0.25, 0.25, 0.25]], "starting_structure": "a measured one from the Crystallography Open Database"}, "defect_in_r²SCAN": {"supercell_vectors_Å": [[-8.816, 0.0, 8.816], [0.0, 8.816, 8.816], [-8.816, 8.816, 0.0]], "the_16_nearest_atoms_from_the_guest_by_charge_Å": {"+1": [["S", 1.0, 1.84, -0.99], ["S", -1.84, -1.01, -0.99], ["S", 0.99, -1.0, 1.84], ["Cd", -0.44, 0.45, -2.7], ["Cd", 2.71, 0.45, 0.44], ["Cd", -0.45, -2.71, 0.45], ["S", -1.92, 1.91, 1.92], ["Cd", -0.46, 3.4, 0.46], ["Cd", -3.4, 0.46, 0.46], ["Cd", -0.46, 0.46, 3.41], ["S", 1.06, -1.07, -4.01], ["S", 4.02, -1.07, -1.05], ["S", 1.06, -4.03, -1.05], ["Cd", 2.49, -2.49, -2.48], ["S", -1.94, 1.93, -4.0], ["S", 4.0, 1.93, 1.95]]}}}, "notes": {"on all the methods": ["Charges from +3 to −1 were calculated, in a supercell of 54 atoms whose images lie 12.5 Å apart. There, at one mean-value k-point, away from Γ, VASP relaxed 41 defect structures with PBEsol, and then, with r²SCAN, the best at each charge that the defect held. A relaxation stops, often at its first step in the second functional, once it is predicted to gain under 4 meV more in the first or 8 meV in the second (16 after its first step), and that gain is counted. One that runs out of steps may have up to 50 meV left. The size correction (after Kumagai and Oba) uses a static permittivity of 9.1. Of the structures in PBEsol, 24 began from random places, at charges of +2 and +1, and three of these came to no usable end. Where PBEsol left other forms near the best there, the lowest few were relaxed in r²SCAN too. Last, three in PBEsol began from the best structure of a nearby charge. That stage found no clearly lower state that is counted.", "Only its likeliest places and some random ones were calculated, so a lower one may have been missed.", "A guest that takes a host atom's site, and leaves that atom between the others, can count as this defect too, but the search often misses such forms. The values aren't compared with those of the two as separate defects, which may cost less.", "Only the nearest neighbours are listed, so longer bonds may be left out.", "Every value leaves out spin–orbit coupling, which in r²SCAN narrows the host's gap by 0.02 eV (1%).", "The host was relaxed with its symmetry kept. On a coarser k-mesh that both codes took, VASP's gap with the supercell's PAW files differs from our DFT code's in HSE06 by −0.006 eV (−0.3%), and in DD-RSH-CAM by +0.008 eV (+0.3%).", "DD-RSH-CAM's share of exact exchange comes from the electronic permittivity in r²SCAN, and wasn't made self-consistent. Fitted to the screening in the random-phase approximation on r²SCAN's bands, its inverse range is 1.23 Å⁻¹.", "The search can still miss a lower structure. In 91 settled defects of a random sample, twelve further random starting structures at each charge that they held lowered the least energy at some Fermi level by over 0.1 eV in 11, in r²SCAN's first supercell. The median of those falls was 0.4 eV (17% of the gap), and the largest 1.9 eV. Counting unstable charges too, 27 of 424 states fell by over 0.1 eV. This record's values include no such further random structures.", "To scale any error here, 0.1 eV is 4.7% of this crystal's gap in HSE06. The tests and other runs of ours that the methods' notes cite mostly used earlier builds of the programs."], "on r²SCAN": ["Aligned by the mean electrostatic potential, HSE06's valence-band top lies 0.39 eV below r²SCAN's, and its conduction-band bottom 0.19 eV above r²SCAN's, whose gap is 1.53 eV with the supercell's settings. Unless it is said below, a deep level stays put while those edges move, so its depth changes by that edge's shift.", "With r²SCAN, VASP also relaxed the states that are stable or nearly so in a larger supercell, of 128 atoms whose images lie 16.6 Å apart, and corrected them likewise. That changed their energies by −0.01 eV at +1. The results include those changes, while the structures are the first cell's. Any other charge takes the change of the nearest one that was repeated. Counting from the valence-band top, the first cell alone gave (+1/0) shallow, about 0.027 eV from the conduction-band bottom by a hydrogen-like model.", "The level (+1/0) is shallow: no deeper state of its electron was found by a search that began in PBEsol, and a hydrogen-like model with a calculated band mass of 0.17 free-electron masses binds it by roughly 0.027 eV.", "At a charge of +1, it has 3 S at 2.32 Å and 3 Cd at 2.78 Å.", "Where Cu has a partly filled d or f shell, its levels are less sure, since r²SCAN misplaces such a shell.", "With the Fermi level at the valence-band top, the formation energy is 5.87 eV at a charge of −1. By these runs that charge is never stable, and in a larger cell the defect may not keep it.", "With the Fermi level less than 0.52 eV above the valence-band top its energy is below zero, so it would form until it had pushed the Fermi level back.", "At a charge of +2, where it isn't stable, the last carriers may be the band's own, which only so small a cell holds near the defect.", "The chemical potentials rest on energies at 0 K in r²SCAN, by our DFT code, of the elements, the host and any competing phases, each relaxed within its symmetry and searched for lower magnetic states in small cells. Those phases were picked from lists of known and predicted crystals by earlier calculations and learned potentials' estimates, so one may have been missed. Unmeasured cells that seem to be only the host with a little of the guest weren't counted."], "on HSE06": ["Our DFT code then relaxed the perfect cell and seven of the defect's structures in HSE06, on the same lattice. The perfect cell's atoms hardly moved. The valence-band top is the perfect cell's highest level, moved by HSE06's step from its k-point to the true top, and the gap of 2.1 eV is HSE06's by our DFT code.", "At each structure's end our DFT code searched for a lower electronic state, with the net spin free. The atoms were held in that search, so it can miss a state that is lower only once they have moved. For the states that count it found none more than 0.03 eV lower.", "At a charge of +2 the defect was also relaxed from the structure and spin that it has in DD-RSH-CAM, which gave no clearly lower state that it holds tightly. At a charge of +1 the defect was also relaxed from the structure and spin that it has in DD-RSH-CAM, which gave no clearly lower state that it holds tightly.", "With r²SCAN, VASP also relaxed the states that are stable or nearly so in a larger supercell, of 128 atoms whose images lie 16.6 Å apart, and corrected them likewise. That changed their energies by −0.01 eV at +1. HSE06 wasn't run in that cell, and its energies at those charges are given the same changes. Any other charge takes the change of the nearest one that was repeated.", "As the Fermi level rises through the gap, the defect's charge goes from +1 to 0. (+1/0) is shallow: no deeper state of its electron was found, and a hydrogen-like model with a calculated band mass of 0.17 free-electron masses binds it by roughly 0.027 eV. No negative state was found to be stable in the gap.", "Counting from the valence-band top, the study from r²SCAN's energies, in the same gap, has (+1/0) shallow, about 0.027 eV from the conduction-band bottom by a hydrogen-like model.", "At a charge of +1, it has 3 S at 2.33 Å and 3 Cd at 2.79 Å.", "The defect's own relaxation in HSE06 gained 0.10 eV at +2, 0.01 eV at +1, 0.01 eV at 0 and 0.01 eV at −1.", "Where Cu has a partly filled d or f shell, its levels are less sure, since its starting structures and spins come from semilocal functionals, and a hybrid too can misplace such a shell.", "These further numbers aren't settled. Another state at a charge of 0 isn't counted, since some of the charge is in a band. If it is counted, then by HSE06's own states, at +2, +1, 0 and −1, (+1/0) lies 0.60 eV inside the conduction band. The energy of so spread an electron depends on the cell. At its one k-point, the perfect crystal's lowest empty level lies 0.92 eV above the conduction-band bottom, and the electron gains up to 0.10 eV by exchange with itself.", "A shallow level's depth isn't the hybrid's own, since the model takes the mass and permittivity that the study in r²SCAN used."], "on DD-RSH-CAM": ["Our DFT code then relaxed the perfect cell and seven of the defect's structures in DD-RSH-CAM, on the same lattice. The perfect cell's atoms hardly moved. The valence-band top is the perfect cell's highest level, moved by DD-RSH-CAM's step from its k-point to the true top, and the gap of 2.7 eV is DD-RSH-CAM's by our DFT code. DD-RSH-CAM's share of exact exchange falls from 100% at short range to 18% at long range, which is the inverse of the crystal's electronic permittivity, and is half way between at 0.4 Å.", "At each structure's end our DFT code searched for a lower electronic state, with the net spin free. The atoms were held in that search, so it can miss a state that is lower only once they have moved. For the states that count it found none more than 0.03 eV lower.", "At a charge of +2 the defect was also relaxed from the structure and spin that it has in HSE06, which gave no clearly lower state that it holds tightly. At a charge of +1 the defect was also relaxed from the structure and spin that it has in HSE06, which gave no clearly lower state that it holds tightly.", "With r²SCAN, VASP also relaxed the states that are stable or nearly so in a larger supercell, of 128 atoms whose images lie 16.6 Å apart, and corrected them likewise. That changed their energies by −0.01 eV at +1. DD-RSH-CAM wasn't run in that cell, and its energies at those charges are given the same changes. Any other charge takes the change of the nearest one that was repeated.", "As the Fermi level rises through the gap, the defect's charge goes from +2 to +1, then 0. (+2/+1) lies 0.52 eV above the valence-band top and 2.16 eV below the conduction-band bottom. (+1/0) is shallow: no deeper state of its electron was found, and a hydrogen-like model with a calculated band mass of 0.17 free-electron masses binds it by roughly 0.027 eV. No negative state was found to be stable in the gap.", "Counting from the valence-band top, the study from r²SCAN's energies, in HSE06's gap of 2.1 eV, has (+1/0) shallow, about 0.027 eV from the conduction-band bottom by a hydrogen-like model.", "At a charge of +1, it has 4 S at 2.48 Å. At a charge of +2, with one unpaired electron and 88% of the atoms' spin on one Cu, it has 4 S at 2.32 to 2.45 Å.", "The defect's own relaxation in DD-RSH-CAM gained 0.45 eV at +2, 0.14 eV at +1, 0.02 eV at 0 and 0.03 eV at −1.", "At a charge of +2 the defect can capture an electron from the conduction-band bottom, which frees 2.16 eV. The atoms then move, by 3.2 amu^½ Å in mass-weighted distance, and give 0.53 eV to phonons, so the emission peaks at 1.63 eV. Of that relaxation, 0.11 eV is the correction for the cell's size, mostly for the ions' polarisation beyond it. The motion and its forces are only those within the cell. By the forces that set off that motion, the phonons' mean energy is 26 meV, and so the Huang–Rhys factor is 20. That makes the band 0.27 eV wide at half its height in the cold, and 0.40 eV at 300 K. The two states' parabolas cross 1.3 eV up, which is the classical barrier to capture without light. Any error in DD-RSH-CAM's gap passes into these energies. Stiff modes rule the phonons' mean energy, so the Huang–Rhys factor is a lower bound. This isn't the light of a transition within Cu's own d or f shells, which wasn't calculated. This hybrid's light, as it's calculated here, wasn't checked against measurement.", "Where Cu has a partly filled d or f shell, its levels are less sure, since its starting structures and spins come from semilocal functionals, and a hybrid too can misplace such a shell.", "These further numbers aren't settled. Another state at a charge of 0 isn't counted, since some of the charge is in a band. If it is counted, then by DD-RSH-CAM's own states, at +2, +1, 0 and −1, (+1/0) lies 0.41 eV inside the conduction band. The energy of so spread an electron depends on the cell. At its one k-point, the perfect crystal's lowest empty level lies 0.96 eV above the conduction-band bottom, and the electron gains up to 0.29 eV by exchange with itself.", "A shallow level's depth isn't the hybrid's own, since the model takes the mass and permittivity that the study in r²SCAN used."]}, "run_times": ["HSE06 single point, with a search for lower states, in our DFT code (54 atoms): 304 s on 8 vCPUs (Intel Xeon).", "HSE06 relaxation, with a search for lower states, in our DFT code, 8 runs (54 to 55 atoms): 259 to 2,336 s each on 8 vCPUs (AMD EPYC, Intel Xeon).", "HSE06 band edges of the host in our DFT code (2 atoms): 31 s on 16 vCPUs (Intel Xeon).", "DD-RSH-CAM single point, with a search for lower states, in our DFT code, 2 runs (54 to 55 atoms): 182 to 576 s each on 8 vCPUs (AMD EPYC, Intel Xeon).", "DD-RSH-CAM relaxation, with a search for lower states, in our DFT code, 8 runs (54 to 55 atoms): 289 to 10,204 s each on 8 vCPUs (AMD EPYC, Intel Xeon).", "DD-RSH-CAM band edges of the host in our DFT code (2 atoms): 38 s on 16 vCPUs (Intel Xeon).", "HSE06 single point of a reference in our DFT code (1 atoms): 14 s on 8 vCPUs (AMD EPYC).", "r²SCAN single point, with a search for lower states, in our DFT code, 2 runs (54 to 55 atoms): 53 to 94 s each on 8 vCPUs (AMD EPYC, Intel Xeon).", "r²SCAN single point of a reference in our DFT code (1 atoms): 4 s on 8 vCPUs (AMD EPYC)."]}